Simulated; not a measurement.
{"formula": "Sc8Ru2Ag", "space_group": "Imm2", "property": "relaxed structure and formation energy", "method": {"name": "r²SCAN", "program": "dft", "known_error": "On alloys and other crystals with few anions or none in our tests, it missed measured formation enthalpies by 0.05 eV per atom and volumes by 1.5% on average. Its competing phases and elements may have used any of our builds. Put on one zero, their energies agreed within 0.13 meV per atom in nine of ten, but about one magnetic run in fifty ended in another state."}, "notes": ["A learned potential took the relaxation's first steps, and DFT finished it. No distortion of lower symmetry was looked for, except any that an order of spins or orbitals brings, so the crystal may be unstable against one.", "The hull is built from a list of measured and predicted phases of these elements, in the same method. Most of those were relaxed by a learned potential and then loosely by DFT, which in a few left the potential's cell as it was.", "In our tests the cohesive energies of 22 transition metals missed by 0.4 eV per atom on average, and a compound carries its elements' errors in proportion.", "The states at the Fermi level are averaged over about 0.1 eV.", "A label such as Sc1 counts that element's sites, in the structure's order.", "The formation energy is relative to hcp Sc (ferromagnetic in r²SCAN, unlike the real metal; the moments lower that metal by about 40 meV per Sc atom), hcp Ru and fcc Ag.", "Our list of phases has no other structure of this formula, so none was compared."], "structure": {"cell": {"a": 4.875, "b": 14.594, "c": 6.415}, "sites": [["Sc", "2a", 0, 0, 0], ["Sc", "2b", 0, 0.5, 0.2176], ["Sc", "4d", 0, 0.1621, 0.6309], ["Sc", "4d", 0, 0.2096, 0.0976], ["Sc", "4d", 0, 0.3873, 0.7718], ["Ru", "4d", 0, 0.3288, 0.4004], ["Ag", "2a", 0, 0, 0.4201]], "relaxed_in": "r²SCAN", "before_relaxation": {"source": "a calculated one from the Alexandria database", "space_group": "Imm2", "cell": {"a": 4.867, "b": 14.603, "c": 6.454}, "sites": [["Sc", "2a", 0, 0, 0], ["Sc", "2b", 0, 0.5, 0.2171], ["Sc", "4d", 0, 0.1628, 0.632], ["Sc", "4d", 0, 0.2091, 0.0973], ["Sc", "4d", 0, 0.3873, 0.7762], ["Ru", "4d", 0, 0.3296, 0.4005], ["Ag", "2a", 0, 0, 0.4199]]}}, "values": {"formation_energy_eV_per_atom": -0.315, "energy_above_hull_meV_per_atom": 34, "cohesive_energy_eV_per_atom": 4.65, "band_gap_eV": 0.0, "states_at_fermi_level_per_eV_per_atom": 0.8, "unenhanced_sommerfeld_coefficient_mJ_per_K2_per_mol_of_atoms": 1.9, "density_g_per_cm3": 4.87, "volume_Å3_per_atom": 20.75, "magnetic_order": "none", "dimensions_of_bonding": 3, "is_polar": true, "nearest_neighbours_Å": {"Sc–Ru": 2.53, "Sc–Ag": 2.7}, "neighbours": {"Sc1": "1 Ag at 2.70 Å and 10 Sc at 3.04 to 3.42 Å", "Sc2": "2 Ru at 2.76 Å (130° apart), 8 Sc (2 at 3.04, 2 at 3.30 and 4 at 3.44 Å) and 2 Ag at 3.10 Å", "Sc3": "1 Ag at 2.72 Å, 3 Ru (1 at 2.85 and 2 at 2.99 Å) and 10 Sc at 3.07 to 3.49 Å", "Sc4": "3 Ru (1 at 2.61 and 2 at 2.80 Å) and 8 Sc at 3.03 to 3.49 Å", "Sc5": "1 Ru at 2.53 Å, 10 Sc at 3.03 to 3.43 Å and 2 Ag at 3.09 Å", "Ru": "8 Sc at 2.53 to 2.99 Å", "Ag": "9 Sc (3 at 2.70 to 2.72 and 6 at 3.09 to 3.10 Å)"}, "lowest_mixture_of_other_formulas": [{"formula": "Sc11Ru4", "space_group": "Fm-3m", "share_of_atoms": 0.568, "formation_energy_eV_per_atom": -0.411, "structure_is_from": "the Materials Project"}, {"formula": "Sc10RuAg3", "space_group": "P6_3/mmc", "share_of_atoms": 0.424, "formation_energy_eV_per_atom": -0.271, "structure_is_by_analogy": true}, {"formula": "Sc", "share_of_atoms": 0.008}], "energy_above_that_mixture_meV_per_atom": 34}, "notes_on_the_results": {"notes": ["No lower state came from starting with parallel or opposed spins."]}, "run_times": {"relaxation_and_ground_state": ["The learned potential PET-MAD, first guess at the structure, which DFT may not use (11 atoms): 12 s on 4 vCPUs (AMD EPYC).", "r²SCAN single point, 21 runs (11 atoms): from 19 s (144 k-points, light settings) to 70 s (144 k-points, spin-polarised, light settings) on 4 vCPUs (AMD EPYC), summing to 18 min.", "r²SCAN single point, 3 runs (11 atoms): from 18 s to 22 s (both of those: 144 k-points, spin-polarised, light settings) on 16 vCPUs (AMD EPYC), summing to 60 s.", "r²SCAN relaxation (11 atoms, 200 k-points, 5 steps): 15 s on 16 vCPUs (AMD EPYC).", "r²SCAN single point with band energies (11 atoms, 200 k-points, bands at 175 k-points): 20 s on 16 vCPUs (AMD EPYC).", "Together these used 97 vCPU-minutes."]}}